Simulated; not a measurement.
{"material": "Pmmn CuTe(001) on Cmcm TiSi₂(010)", "family": "joints between two conductors", "design": {"substrate": "TiSi2 Cmcm", "film": "CuTe", "fit": 1}, "method": "One abrupt interface between two stoichiometric slabs in vacuum, at 0 K, with the film strained to the substrate. Indices are on the axes of each space group's standard setting. Each crystal was relaxed beforehand in r²SCAN+rVV10 in VASP. The learned potential PET-MAD ranked its faces and endings, and with D3 chose the arrangement, and but for magnetic metals and some other magnets set the film's thinning and inner displacements and each slab's far face, which DFT holds as they are. r²SCAN+rVV10 in our DFT code (PAW, 480 eV, dipole correction) relaxed up to 6 Å on each side of the interface, and the same atoms of each slab alone, for up to three pairs of endings. The values are those of the pair with the highest work of separation less the cost of its two cuts, which is the potential's less what the bare slabs gain in DFT.", "check_against_measurements": {"summary": "The works were compared with published values for 30 pairs. The 6 pairs of solid elements, whose values rest on estimated surface energies, were 0.27 J/m² off (root mean square), but the 24 of a metal on a carbide, nitride or boride, mostly measured as liquid drops and then raised by 28% (the median by which the solid metals' calculated surface energies exceed their liquids' measured surface tensions), were 1.3 J/m² too high on average, and their differences hardly beat predicting none (1.15 against 1.26 J/m²). The work functions of 41 faces, nearly all of elements, were 0.31 eV off, and 0.11 eV too low on average. Works between other compounds, and the distance, are unchecked. About a fifth of the library was added after this comparison: most of its magnets, ordered alloys and semimetals, every crystal of over 24 atoms, and those with Pr, Nd or a noble gas.", "properties": {"work of separation": {"bar": "missed, with an error in a change of 1.18 J/m², against a bar of 0.45 and 1.44 for predicting no change", "least_change_taken_as_resolved": "1.45 J/m²"}, "contact potential": {"bar": "missed, with an error in a change of 0.41 eV, against a bar of 0.30 and 0.82 for predicting no change", "least_change_taken_as_resolved": "0.45 eV"}}}, "warnings": ["Nothing tests how far the two crystals would react in time, or whether this interface could be grown. Other faces, endings or oxygen contents can give very different values."], "substrate": {"formula": "TiSi2", "space_group": "Cmcm", "lattice_lengths_A": [3.522, 13.501, 3.563], "face": "(010)", "cells_in_the_ending": 1, "outer_planes_before_relaxing": "Ti, Si at 0.6 Å, Si at 2.2 Å, Ti at 2.8 Å", "on_the_relaxed_bare_face": "each element's outermost atom lies at a depth of 0.0 Å for Si and 0.4 Å for Ti", "bare_work_function_eV": 3.84}, "film": {"formula": "CuTe", "space_group": "Pmmn", "lattice_lengths_A": [3.195, 3.984, 7.101], "face": "(001)", "cells_in_the_ending": 1, "outer_planes_before_relaxing": "Te, Cu at 1.7 Å, Cu at 2.2 Å", "on_the_relaxed_bare_face": "each element's outermost atom lies at a depth of 0.0 Å for Te and 1.7 Å for Cu", "note": "The lattice lengths are the unstrained crystal's, and the bare levels the strained film's.", "bare_work_function_eV": 4.64}, "fit": "10 cells of CuTe(001) on 10 of TiSi₂(010), with [010] along [20-1], in 125.5 Å² and 200 atoms; the film is strained by −0.2% and −1.2% in the plane and +0.5% along its normal", "values": {"work_of_separation_J_per_m2": 1.14, "shortest_distance_across_A": 2.69, "contact_potential_eV": 0.8}, "standard_errors": {}, "definitions": {"work_of_separation_J_per_m2": "The energy to part the interface into two relaxed slabs, with the film still strained.", "shortest_distance_across_A": "The shortest distance between an atom of the substrate and one of the film.", "contact_potential_eV": "The film's work function less the substrate's, on the bare faces that join."}, "search": ["the learned potential PET-MAD, with D3's dispersion, relaxed 30 placings of 3 pairs of endings, and has a work of separation of 1.51 J/m² for this one", "TiSi₂ ends, before relaxing and in one cell of its face, in Ti, Si at 0.6 Å, Si at 2.2 Å, Ti at 2.8 Å", "CuTe ends, before relaxing and in one cell of its face, in Te, Cu at 1.7 Å, Cu at 2.2 Å"], "other_endings": ["in the same DFT with TiSi₂ ending in Si, Ti at 0.6 Å, Si₂ at 2.6 Å, which ranks 0.35 J/m² behind: contact potential +0.39 eV and work of separation 0.65 J/m², with a bare work function of 4.25 eV for TiSi₂ and Te–Si nearest across (its joined cell's furthest atom, of Te, moved 0.45 Å)", "in the same DFT with TiSi₂ ending in Si₂, Ti at 2.0 Å, Si at 2.6 Å, which ranks 0.70 J/m² behind: contact potential −0.66 eV and work of separation 0.42 J/m², with a bare work function of 5.31 eV for TiSi₂ and Te–Si nearest across (its joined cell's furthest atom, of Si, moved 0.18 Å)"], "bonding": "shortest distance across 2.69 Å (Te–Ti, the film's atom first); contacts within 1.17 times their covalent radii and 0.7 Å of both atoms' shortest: Te–Ti 13.5 per nm² at 2.69–3.19 Å", "structure": {"cell_A": [[7.045, 3.563, 0.0], [-7.045, 14.254, 0.0], [0.0, 0.0, 38.4]], "symbols": "Si Si Ti Si Si Ti Si Si Ti Si Si Ti Si Si Ti Si Si Ti Si Si Ti Si Si Ti Si Si Ti Si Si Ti Si Si Ti Si Si Ti Si Si Ti Si Si Ti Si Si Ti Si Si Ti Si Si Ti Si Si Ti Si Si Ti Si Si Ti Si Si Ti Si Si Ti Si Si Ti Si Si Ti Si Si Ti Si Si Ti Si Si Ti Si Si Ti Si Si Ti Si Si Ti Si Si Ti Si Si Ti Si Si Ti Si Si Ti Si Si Ti Si Si Ti Si Si Ti Si Si Ti Si Si Ti Si Si Ti Te Cu Cu Te Te Cu Cu Te Te Cu Cu Te Te Cu Cu Te Te Cu Cu Te Te Cu Cu Te Te Cu Cu Te Te Cu Cu Te Te Cu Cu Te Te Cu Cu Te Te Cu Cu Te Te Cu Cu Te Te Cu Cu Te Te Cu Cu Te Te Cu Cu Te Te Cu Cu Te Te Cu Cu Te Te Cu Cu Te Te Cu Cu Te Te Cu Cu Te", "substrate_atoms": 120, "positions_from_the_learned_potential_A": [[-3.53, 8.02, 6.88], [-1.76, 9.81, 6.9], [-1.76, 8.02, 8.91], [-3.53, 9.8, 9.4], [-0.0, 8.02, 11.01], [-1.76, 9.8, 11.63], [-1.76, 8.02, 13.58], [-3.53, 9.8, 13.62], [-3.52, 8.02, 15.56], [-1.76, 9.79, 16.2], [-1.74, 8.03, 17.83], [-0.0, 9.8, 18.34], [-3.53, 11.58, 6.88], [-1.76, 13.37, 6.9], [-1.76, 11.58, 8.91], [-3.53, 13.36, 9.4], [-0.0, 11.58, 11.01], [-1.76, 13.36, 11.63], [-1.77, 11.58, 13.59], [-3.53, 13.36, 13.62], [-3.53, 11.58, 15.57], [-1.77, 13.36, 16.25], [-1.82, 11.56, 17.81], [-0.07, 13.33, 18.39], [-3.53, 15.15, 6.88], [5.28, 2.68, 6.9], [-1.76, 15.15, 8.91], [3.52, 2.67, 9.4], [-0.0, 15.14, 11.01], [-1.76, 16.93, 11.63], [-1.76, 15.15, 13.58], [3.52, 2.67, 13.62], [-3.52, 15.13, 15.57], [-1.75, 16.93, 16.18], [-1.75, 15.17, 17.8], [0.04, 16.95, 18.32], [-0.0, 0.89, 6.88], [1.76, 2.68, 6.9], [1.76, 0.89, 8.91], [-0.0, 2.67, 9.4], [-3.52, 15.14, 11.01], [1.76, 2.67, 11.63], [1.76, 0.89, 13.59], [-0.0, 2.67, 13.61], [-0.0, 0.89, 15.57], [1.75, 2.67, 16.18], [-5.25, 15.15, 17.81], [3.52, 2.67, 18.18], [-0.0, 4.46, 6.88], [1.76, 6.24, 6.9], [1.76, 4.46, 8.91], [-0.0, 6.24, 9.4], [3.52, 4.45, 11.01], [1.76, 6.24, 11.63], [1.76, 4.46, 13.59], [0.01, 6.24, 13.62], [0.0, 4.46, 15.57], [1.77, 6.24, 16.25], [1.75, 4.43, 17.81], [3.55, 6.26, 18.35], [-0.0, 8.02, 6.88], [1.76, 9.81, 6.9], [1.76, 8.02, 8.91], [-0.0, 9.8, 9.4], [3.52, 8.02, 11.01], [1.76, 9.8, 11.63], [1.77, 8.02, 13.59], [-0.0, 9.8, 13.61], [0.02, 8.02, 15.57], [1.76, 9.8, 16.2], [1.82, 8.04, 17.81], [3.56, 9.83, 18.18], [-0.0, 11.58, 6.88], [1.76, 13.37, 6.9], [1.76, 11.58, 8.91], [-0.0, 13.36, 9.4], [-3.52, 8.02, 11.01], [1.76, 13.36, 11.63], [1.75, 11.58, 13.58], [-0.01, 13.36, 13.62], [-0.02, 11.57, 15.57], [1.73, 13.34, 16.18], [1.74, 11.57, 17.83], [-3.56, 9.77, 18.18], [-0.0, 15.15, 6.88], [-5.29, 13.37, 6.9], [-5.29, 11.58, 8.91], [-0.0, 16.93, 9.4], [-3.52, 11.58, 11.01], [-5.28, 13.36, 11.63], [-5.29, 11.58, 13.58], [-0.0, 16.93, 13.62], [-0.01, 15.14, 15.56], [-5.29, 13.36, 16.22], [-5.32, 11.54, 17.75], [-3.56, 13.34, 18.35], [3.52, 4.46, 6.88], [5.28, 6.24, 6.9], [5.28, 4.46, 8.91], [3.52, 6.24, 9.4], [-0.0, 0.89, 11.01], [5.28, 6.24, 11.63], [5.28, 4.46, 13.59], [3.52, 6.24, 13.62], [3.52, 4.46, 15.57], [5.28, 6.23, 16.22], [5.25, 4.44, 17.81], [-0.04, 2.64, 18.32], [3.52, 8.02, 6.88], [-1.76, 6.24, 6.9], [-1.76, 4.46, 8.91], [3.52, 9.8, 9.4], [-0.0, 4.45, 11.01], [-1.76, 6.24, 11.63], [-1.76, 4.46, 13.58], [3.53, 9.8, 13.62], [3.53, 8.02, 15.57], [-1.73, 6.26, 16.18], [-1.73, 4.49, 17.74], [0.07, 6.26, 18.38], [-1.76, 8.92, 31.52], [-0.0, 9.82, 29.85], [-1.05, 7.5, 29.33], [0.71, 8.39, 27.66], [-1.79, 8.93, 24.6], [-0.0, 9.82, 23.01], [-1.09, 7.47, 22.47], [0.56, 8.39, 20.75], [1.76, 10.7, 31.52], [-3.52, 8.03, 29.85], [2.47, 9.29, 29.33], [-2.82, 6.61, 27.66], [1.79, 10.7, 24.6], [-3.52, 8.04, 22.93], [2.41, 9.17, 22.47], [-2.9, 6.52, 20.81], [-3.17, 11.77, 31.52], [-1.41, 12.67, 29.85], [-2.46, 10.35, 29.33], [-0.7, 11.24, 27.66], [-3.12, 11.8, 24.63], [-1.4, 12.8, 23.0], [-2.41, 10.45, 22.47], [-0.56, 11.24, 20.74], [0.35, 13.55, 31.52], [-4.93, 10.89, 29.85], [1.06, 12.14, 29.33], [-4.22, 9.46, 27.66], [0.43, 13.57, 24.6], [-4.89, 10.96, 22.96], [1.08, 12.17, 22.47], [-4.15, 9.55, 20.81], [-4.58, 14.62, 31.52], [-2.82, 15.52, 29.85], [-3.87, 13.21, 29.33], [-2.11, 14.09, 27.66], [-4.53, 14.67, 24.58], [-2.74, 15.5, 22.91], [-3.79, 13.21, 22.46], [-1.97, 14.01, 20.66], [-1.06, 16.4, 31.52], [-6.34, 13.74, 29.85], [-0.35, 14.99, 29.33], [-5.63, 12.31, 27.66], [-1.03, 16.46, 24.55], [-6.22, 13.63, 22.95], [-0.27, 14.99, 22.45], [-5.54, 12.45, 20.62], [1.05, 3.22, 31.52], [2.82, 4.11, 29.85], [1.76, 1.8, 29.33], [3.52, 2.69, 27.66], [1.02, 3.16, 24.56], [2.74, 4.15, 22.91], [1.75, 1.75, 22.43], [3.51, 2.7, 20.83], [4.58, 5.0, 31.52], [-0.71, 2.33, 29.85], [5.29, 3.58, 29.33], [0.0, 0.91, 27.66], [4.52, 4.96, 24.59], [-0.82, 2.42, 22.95], [5.3, 3.63, 22.43], [0.0, 0.9, 20.71], [-0.35, 6.07, 31.52], [1.41, 6.97, 29.85], [0.35, 4.65, 29.33], [2.12, 5.54, 27.66], [-0.43, 6.05, 24.6], [1.4, 6.82, 23.02], [0.27, 4.61, 22.46], [1.94, 5.63, 20.65], [3.17, 7.85, 31.52], [-2.11, 5.18, 29.85], [3.88, 6.43, 29.33], [-1.41, 3.76, 27.66], [3.13, 7.83, 24.62], [-2.15, 5.12, 22.95], [3.79, 6.42, 22.45], [-1.52, 3.6, 20.62]], "relaxed_positions_A": [[-3.53, 8.02, 6.88], [-1.76, 9.81, 6.9], [-1.76, 8.02, 8.91], [-3.53, 9.8, 9.4], [-0.0, 8.02, 11.01], [-1.76, 9.8, 11.63], [-1.76, 8.02, 13.6], [-3.52, 9.79, 13.62], [-3.52, 8.02, 15.58], [-1.76, 9.79, 16.22], [-1.75, 8.03, 17.83], [-0.0, 9.8, 18.37], [-3.53, 11.58, 6.88], [-1.76, 13.37, 6.9], [-1.76, 11.58, 8.91], [-3.53, 13.36, 9.4], [-0.0, 11.58, 11.01], [-1.76, 13.36, 11.63], [-1.77, 11.58, 13.6], [-3.53, 13.36, 13.62], [-3.53, 11.58, 15.59], [-1.77, 13.36, 16.25], [-1.81, 11.57, 17.82], [-0.05, 13.35, 18.44], [-3.53, 15.15, 6.88], [5.28, 2.68, 6.9], [-1.76, 15.15, 8.91], [3.52, 2.67, 9.4], [-0.0, 15.14, 11.01], [-1.76, 16.93, 11.63], [-1.76, 15.14, 13.6], [3.52, 2.67, 13.62], [-3.53, 15.13, 15.59], [-1.75, 16.93, 16.21], [-1.76, 15.16, 17.81], [0.02, 16.94, 18.37], [-0.0, 0.89, 6.88], [1.76, 2.68, 6.9], [1.76, 0.89, 8.91], [-0.0, 2.67, 9.4], [-3.52, 15.14, 11.01], [1.76, 2.67, 11.63], [1.76, 0.89, 13.6], [-0.0, 2.67, 13.62], [-0.0, 0.89, 15.59], [1.75, 2.67, 16.21], [-5.26, 15.15, 17.82], [3.52, 2.67, 18.18], [-0.0, 4.46, 6.88], [1.76, 6.24, 6.9], [1.76, 4.46, 8.91], [-0.0, 6.24, 9.4], [3.52, 4.45, 11.01], [1.76, 6.24, 11.63], [1.76, 4.45, 13.6], [0.01, 6.24, 13.62], [0.01, 4.46, 15.59], [1.77, 6.24, 16.25], [1.76, 4.44, 17.81], [3.56, 6.26, 18.37], [-0.0, 8.02, 6.88], [1.76, 9.81, 6.9], [1.76, 8.02, 8.91], [-0.0, 9.8, 9.4], [3.52, 8.02, 11.01], [1.76, 9.8, 11.63], [1.77, 8.02, 13.6], [-0.0, 9.8, 13.62], [0.01, 8.02, 15.6], [1.76, 9.81, 16.22], [1.81, 8.03, 17.82], [3.55, 9.81, 18.21], [-0.0, 11.58, 6.88], [1.76, 13.37, 6.9], [1.76, 11.58, 8.91], [-0.0, 13.36, 9.4], [-3.52, 8.02, 11.01], [1.76, 13.36, 11.63], [1.76, 11.58, 13.6], [-0.01, 13.36, 13.62], [-0.01, 11.58, 15.6], [1.73, 13.34, 16.2], [1.75, 11.57, 17.83], [-3.55, 9.79, 18.2], [-0.0, 15.15, 6.88], [-5.29, 13.37, 6.9], [-5.29, 11.58, 8.91], [-0.0, 16.93, 9.4], [-3.52, 11.58, 11.01], [-5.28, 13.36, 11.63], [-5.29, 11.58, 13.6], [0.0, 16.93, 13.62], [-0.01, 15.14, 15.59], [-5.29, 13.37, 16.23], [-5.31, 11.55, 17.75], [-3.56, 13.34, 18.37], [3.52, 4.46, 6.88], [5.28, 6.24, 6.9], [5.28, 4.46, 8.91], [3.52, 6.24, 9.4], [-0.0, 0.89, 11.01], [5.28, 6.24, 11.63], [5.28, 4.45, 13.6], [3.52, 6.24, 13.62], [3.53, 4.47, 15.59], [5.29, 6.23, 16.23], [5.26, 4.45, 17.81], [-0.02, 2.66, 18.37], [3.52, 8.02, 6.88], [-1.76, 6.24, 6.9], [-1.76, 4.46, 8.91], [3.52, 9.8, 9.4], [-0.0, 4.45, 11.01], [-1.76, 6.24, 11.63], [-1.76, 4.46, 13.6], [3.52, 9.81, 13.62], [3.52, 8.02, 15.59], [-1.74, 6.26, 16.2], [-1.74, 4.49, 17.75], [0.04, 6.25, 18.44], [-1.77, 8.92, 31.65], [-0.0, 9.82, 29.98], [-1.06, 7.51, 29.46], [0.7, 8.4, 27.79], [-1.79, 8.93, 24.61], [-0.0, 9.82, 23.03], [-1.1, 7.45, 22.48], [0.55, 8.37, 20.77], [1.76, 10.7, 31.65], [-3.53, 8.04, 29.98], [2.47, 9.29, 29.46], [-2.82, 6.61, 27.79], [1.79, 10.7, 24.61], [-3.53, 8.04, 22.95], [2.42, 9.12, 22.51], [-2.9, 6.5, 20.84], [-3.18, 11.77, 31.65], [-1.41, 12.67, 29.98], [-2.47, 10.36, 29.46], [-0.71, 11.25, 27.79], [-3.11, 11.81, 24.7], [-1.4, 12.8, 23.06], [-2.43, 10.51, 22.5], [-0.55, 11.26, 20.76], [0.35, 13.55, 31.65], [-4.94, 10.89, 29.98], [1.06, 12.14, 29.46], [-4.23, 9.46, 27.79], [0.43, 13.57, 24.63], [-4.88, 10.98, 23.04], [1.09, 12.18, 22.48], [-4.15, 9.57, 20.84], [-4.58, 14.62, 31.65], [-2.82, 15.52, 29.98], [-3.88, 13.21, 29.46], [-2.11, 14.1, 27.79], [-4.53, 14.67, 24.63], [-2.74, 15.5, 22.97], [-3.77, 13.22, 22.48], [-1.98, 14.05, 20.7], [-1.06, 16.4, 31.65], [-6.34, 13.74, 29.98], [-0.35, 14.99, 29.46], [-5.64, 12.32, 27.79], [-1.02, 16.48, 24.58], [-6.2, 13.61, 22.98], [-0.27, 14.99, 22.48], [-5.52, 12.46, 20.65], [1.05, 3.22, 31.65], [2.81, 4.12, 29.98], [1.76, 1.81, 29.46], [3.52, 2.69, 27.79], [1.0, 3.14, 24.58], [2.73, 4.14, 22.99], [1.75, 1.72, 22.46], [3.51, 2.7, 20.87], [4.57, 5.0, 31.65], [-0.71, 2.34, 29.98], [5.28, 3.59, 29.46], [-0.0, 0.91, 27.79], [4.53, 4.96, 24.64], [-0.85, 2.44, 22.98], [5.28, 3.66, 22.45], [-0.0, 0.9, 20.74], [-0.36, 6.07, 31.65], [1.4, 6.97, 29.98], [0.35, 4.66, 29.46], [2.11, 5.54, 27.79], [-0.45, 6.06, 24.63], [1.4, 6.82, 23.07], [0.26, 4.63, 22.49], [1.96, 5.58, 20.71], [3.17, 7.85, 31.65], [-2.12, 5.19, 29.98], [3.87, 6.44, 29.46], [-1.41, 3.76, 27.79], [3.1, 7.82, 24.7], [-2.17, 5.09, 23.03], [3.77, 6.41, 22.48], [-1.54, 3.6, 20.64]], "largest_force_eV_per_A": 0.035}, "run_times": ["structure search with the learned potential PET-MAD and D3 (200 atoms): 302 s on 16 vCPUs (Intel Xeon).", "r²SCAN+rVV10 relaxation of a slab in our DFT code, 7 runs (80 to 200 atoms): 83 to 1,161 s each on 16 vCPUs (Intel Xeon).", "r²SCAN+rVV10 single point of a slab in our DFT code, 7 runs (80 to 200 atoms): 101 to 661 s each on 16 vCPUs (AMD EPYC, Intel Xeon)."]}